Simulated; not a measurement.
{"formula": "C30H28Co2N6O10", "space_group": "P-1", "property": "band gap", "method": {"name": "HSE06, without phonons or spin–orbit coupling", "program": "dft", "known_error": "In our tests on 44 magnetic insulators of 3d metals, HSE06 missed the measured gap, mostly an edge of absorption, by 0.7 eV on average, and was usually too wide."}, "notes": ["Excitations within a partly filled d shell can absorb light far below this gap.", "Coordinates of k are in the reciprocal axes of the conventional cell.", "The remaining notes are on the crystal's structure and ground state.", "r²SCAN+rVV10 can choose the wrong magnetic order, or give one to a crystal that really has none."], "caution": "The crystal's structure or ground state is in some doubt; see the notes after the results.", "structure": {"cell": {"a": 6.49, "b": 10.105, "c": 12.09, "alpha": 108.7, "beta": 102.52, "gamma": 100.74}, "sites": [["N", "2i", 0.1379, 0.4656, 0.3458], ["N", "2i", 0.1712, 0.745, 0.0346], ["N", "2i", 0.3257, 0.6424, 0.5219], ["H", "2i", -0.0223, 0.168, 0.7819], ["H", "2i", 0.0794, 0.6762, 0.0634], ["H", "2i", 0.0969, 0.295, 0.4139], ["H", "2i", 0.1292, 0.8406, 0.0572], ["H", "2i", 0.2453, 0.6835, 0.3565], ["H", "2i", 0.2008, 0.9746, 0.5946], ["H", "2i", 0.2314, 0.2049, 0.1317], ["H", "2i", 0.2431, 0.1517, 0.4951], ["H", "2i", 0.3355, 0.5184, 0.6365], ["H", "2i", 0.3547, 0.8155, 0.6806], ["H", "2i", 0.3982, 0.3537, 0.147], ["H", "2i", 0.3628, 0.5559, 0.0957], ["H", "2i", 0.3951, 0.2182, 0.3377], ["H", "2i", 0.482, 0.986, 0.0912], ["Co", "2i", 0.032, 0.6428, 0.8368], ["C", "2i", 0.0762, 0.9422, 0.8348], ["C", "2i", 0.1527, 0.1857, 0.8175], ["C", "2i", 0.1667, 0.4089, 0.4351], ["C", "2i", 0.2081, 0.4411, 0.8347], ["C", "2i", 0.2358, 0.607, 0.4011], ["C", "2i", 0.2317, 0.077, 0.8433], ["C", "2i", 0.2838, 0.5174, 0.5452], ["C", "2i", 0.2985, 0.3183, 0.8405], ["C", "2i", 0.3315, 0.9848, 0.5525], ["C", "2i", 0.3552, 0.0845, 0.4962], ["C", "2i", 0.3967, 0.7695, 0.09], ["C", "2i", 0.446, 0.7879, 0.6143], ["C", "2i", 0.4567, 0.0987, 0.888], ["C", "2i", 0.4762, 0.8992, 0.5571], ["C", "2i", 0.4759, 0.6598, 0.1153], ["O", "2i", 0.0169, 0.4361, 0.8465], ["O", "2i", 0.1108, 0.0524, 0.1547], ["O", "2i", 0.1502, 0.8318, 0.8209], ["O", "2i", 0.2441, 0.2976, 0.119], ["O", "2i", 0.3161, 0.5521, 0.8241]], "relaxed_in": "r²SCAN+rVV10", "starting_structure": "a measured one from the Crystallography Open Database"}, "values": {"band_gap_eV": 3.66, "gap_type": "direct", "valence_top_at": "zone-boundary point k = (0, 0.5, −0.5)", "conduction_bottom_at": "zone-boundary point k = (0, 0.5, −0.5)", "least_direct_gap_eV": 3.66}, "ground_state": {"method": "r²SCAN+rVV10", "program": "dft", "energy_above_hull_meV_per_atom": 167, "band_gap_eV": 1.86, "magnetic_order": "antiferromagnetic", "kind_of_order_is_decided_in_this_method": false}, "notes_on_the_results": {"notes": ["The valence bands are as high at the zone-boundary point k = (0, 0.5, 0), to within 0.01 eV.", "The remaining notes are on the crystal's structure and ground state.", "The magnetic order is undecided, since the lowest states are too close to rank with confidence."]}, "run_times": {"this_property": ["HSE06 single point with band energies (76 atoms, 12 k-points, bands at 5 k-points, spin-polarised): 2.5 min on 32 vCPUs (AMD EPYC)."]}}